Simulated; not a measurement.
{"formula": "Zn8GaAl2", "space_group": "C2/m", "property": "electric field gradients and quadrupole couplings", "method": {"name": "r²SCAN", "program": "dft", "known_error": "In our tests on 74 crystals, 83 quadrupole couplings of various elements lay typically 10% from the measured ones, and within 25% four times in five, though small ones can be far off."}, "notes": ["The gradients are for atoms at rest. Vzz is the tensor's principal value of largest size. A coupling is the size of eQVzz/h, for the isotope's tabulated quadrupole moment Q (Stone, IAEA, INDC(NDS)-0833, 2021). A site's number counts its element's sites in the structure's order."], "caution": "Some of these results are doubtful; see the notes after them.", "structure": {"cell": {"a": 14.247, "b": 3.902, "c": 6.176, "beta": 106.28}, "sites": [["Zn", "4i", 0.0905, 0, 0.4573], ["Zn", "4i", 0.1822, 0, 0.9089], ["Zn", "4i", 0.3632, 0, 0.8197], ["Zn", "4i", 0.4545, 0, 0.2763], ["Ga", "2a", 0, 0, 0], ["Al", "4i", 0.2733, 0, 0.3617]], "relaxed_in": "r²SCAN", "starting_structure": "a calculated one from the Alexandria database"}, "values": {"sites": {"Zn1": {"Vzz_1e21_V_per_m2": null}, "Zn2": {"Vzz_1e21_V_per_m2": -1.01, "asymmetry": 0.87, "isotope": "67Zn", "quadrupole_coupling_size_MHz": 2.97, "highest_NQR_line_MHz": 0.803}, "Zn3": {"Vzz_1e21_V_per_m2": 0.82, "asymmetry": 0.81, "isotope": "67Zn", "quadrupole_coupling_size_MHz": 2.41, "highest_NQR_line_MHz": 0.659}, "Zn4": {"Vzz_1e21_V_per_m2": -0.45, "asymmetry": 0.19, "isotope": "67Zn", "quadrupole_coupling_size_MHz": 1.31, "highest_NQR_line_MHz": 0.391}, "Ga": {"Vzz_1e21_V_per_m2": 0.98, "asymmetry": 0.12, "isotope": "69Ga", "quadrupole_coupling_size_MHz": 4.06, "highest_NQR_line_MHz": 2.03}, "Al": {"Vzz_1e21_V_per_m2": 0.35, "asymmetry": 0.44, "Vzz_axis": "at 66° to its shortest bond (to Zn)", "isotope": "27Al", "quadrupole_coupling_size_MHz": 1.24, "highest_NQR_line_MHz": 0.36}}}, "ground_state": {"method": "r²SCAN", "program": "dft", "energy_above_hull_meV_per_atom": 46, "magnetic_order": "none"}, "notes_on_the_results": {"notes": ["In 10²¹ V/m², Vzz comes out as −0.39 (asymmetry 0.30) at Zn1. That isn't given as a value, since it changes much with the k-points.", "At Al, a coarser mesh of k-points changes the gradient by 8%.", "By Löwdin's projections, Al's p orbital along the axis of Vzz holds 1.07 electrons, and the two across it 1.00 each on average. These counts move charge from anions to cations, so they compare only between sites with like neighbours, and to about 0.03 electron. In our tests an imbalance of under 0.2 electron followed the gradient poorly.", "At Zn2, Zn3, Zn4 and Ga, a coarser mesh of k-points may change the gradient by up to a quarter, or by 0.04 × 10²¹ V/m² where it is small.", "Where the asymmetry is near 1, Vzz's sign and axis say little."]}, "run_times": {"this_property": ["r²SCAN single point with electric field gradients, 2 runs (11 atoms): 13 s (600 k-points) and 24 s (1,280 k-points) on 16 vCPUs (AMD EPYC).", "r²SCAN single point (11 atoms, 600 k-points): 14 s on 16 vCPUs (AMD EPYC).", "Together these used 14 vCPU-minutes."]}}